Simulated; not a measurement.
{"formula": "Pb2ZnO2I2", "space_group": "C2/m", "property": "relaxed structure and formation energy", "method": {"name": "r²SCAN+rVV10", "program": "dft", "known_error": "On layered crystals in our tests, it missed measured formation enthalpies by 0.08 eV per atom and volumes by 1.9% on average. Its competing phases and elements may have used any of our builds. Put on one zero, their energies agreed within 0.13 meV per atom in nine of ten, but about one magnetic run in fifty ended in another state."}, "notes": ["A learned potential took the relaxation's first steps, and DFT finished it. No distortion of lower symmetry was looked for, except any that an order of spins or orbitals brings, so the crystal may be unstable against one.", "The values with spin–orbit coupling rest on a further run, with no atom moved. All the others leave it out. In our tests on four compounds of Pb, formation energies lay 0.12 eV per atom below measured enthalpies on average without the coupling, and 0.03 below with it.", "The hull is built from a list of measured and predicted phases of these elements, in the same method. Most of those were relaxed by a learned potential and then loosely by DFT, which in a few left the potential's cell as it was.", "Without spin–orbit coupling, which lowers free atoms of Tl, Pb, Bi and Po, the cohesive energy is too high.", "Our list of phases has no other structure of this formula, so none was compared.", "The gap in r²SCAN+rVV10 is typically 20 to 30% too narrow, by our tests.", "With spin–orbit coupling a gap in r²SCAN+rVV10 is usually too narrow, so it needn't be nearer the real one than the gap without."], "structure": {"cell": {"a": 11.802, "b": 4.025, "c": 8.26, "beta": 121.63}, "sites": [["Pb", "4i", 0.196, 0, 0.786], ["Zn", "2a", 0, 0, 0], ["O", "4i", 0.1768, 0, 0.055], ["I", "4i", 0.4316, 0, 0.68]], "relaxed_in": "r²SCAN+rVV10", "before_relaxation": {"source": "a calculated one from the Alexandria database", "space_group": "C2/m", "cell": {"a": 11.853, "b": 4.112, "c": 8.609, "beta": 119.98}, "sites": [["Pb", "4i", 0.1987, 0, 0.7945], ["Zn", "2a", 0, 0, 0], ["O", "4i", 0.1766, 0, 0.0536], ["I", "4i", 0.437, 0, 0.6862]]}}, "values": {"formation_energy_eV_per_atom": -1.133, "energy_above_hull_meV_per_atom": 52, "cohesive_energy_eV_per_atom": 3.49, "band_gap_eV": 2.58, "gap_is_direct": false, "least_direct_gap_eV": 2.79, "density_g_per_cm3": 7.61, "volume_Å3_per_atom": 23.86, "magnetic_order": "none", "formation_energy_with_spin_orbit_eV_per_atom": -1.048, "band_gap_with_spin_orbit_eV": 2.27, "least_direct_gap_with_spin_orbit_eV": 2.4, "dimensions_of_bonding": 2, "is_polar": false, "nearest_neighbours_Å": {"Zn–O": 1.89, "Pb–O": 2.35, "Zn–I": 3.07}, "neighbours": {"Pb": "3 O (1 at 2.35 and 2 at 2.44 Å) and 3 I (1 at 3.32 and 2 at 3.42 Å) [2 more I at 3.88 Å]", "Zn": "2 O at 1.89 Å (180° apart) and 4 I at 3.07 Å [ZnO₂I₄ octahedron, angles 82 to 98°]", "O": "1 Zn at 1.89 Å and 3 Pb (1 at 2.35 and 2 at 2.44 Å)", "I": "2 Zn at 3.07 Å and 3 Pb (1 at 3.32 and 2 at 3.42 Å)"}, "shortest_distances_of_other_pairs_Å": {"Pb–Zn": 3.57, "Pb–Pb": 3.67}, "lowest_mixture_of_other_formulas": [{"formula": "Pb3O2I2", "space_group": "Pnma", "share_of_atoms": 0.5, "formation_energy_eV_per_atom": -1.105, "structure_is_from": "the Materials Project"}, {"formula": "ZnO", "space_group": "P6_3mc", "share_of_atoms": 0.286, "formation_energy_eV_per_atom": -1.665, "structure_is_from": "the Materials Project"}, {"formula": "PbI2", "space_group": "P6_3mc", "share_of_atoms": 0.214, "formation_energy_eV_per_atom": -0.732, "structure_is_from": "the Materials Project"}], "energy_above_that_mixture_meV_per_atom": 52}, "notes_on_the_results": {"notes": ["Through its 3 O and 3 I, Pb shares a face with 1 Zn, edges with 4 Pb and 2 Zn, and corners with 4 Pb (Pb–I–Pb 135°) and 2 Zn. Through its 2 O and 4 I, Zn shares faces with 2 Pb, edges with 4 Pb and 2 Zn, and corners with 4 Pb.", "The strongest bonds, judged by their lengths, form layers, and the shortest contact between those is Pb–I at 3.88 Å.", "The formation energy is relative to fcc Pb, hcp Zn, O₂ molecules and solid I₂.", "No moments survive from a start with parallel spins.", "The band gap is indirect, from the zone-boundary point k = (1, 0, 0) to a point near k = (0, 0.36, 0). The least direct gap lies at a point near k = (0.86, 0, −0.69). Here k is in the reciprocal axes of the conventional cell."]}, "run_times": {"relaxation_and_ground_state": ["The learned potential PET-MAD, first guess at the structure, which DFT may not use (7 atoms): 17 s on 4 vCPUs (AMD EPYC).", "r²SCAN+rVV10 single point, 2 runs (7 atoms): 12 s (45 k-points) and 18 s (60 k-points, spin-polarised) on 4 vCPUs (Intel Xeon).", "r²SCAN+rVV10 relaxation (7 atoms, 60 k-points, 8 steps): 33 s on 4 vCPUs (Intel Xeon).", "r²SCAN+rVV10 relaxation (7 atoms, 240 k-points, 4 steps): 14 s on 16 vCPUs (Intel Xeon).", "r²SCAN+rVV10 single point with band energies, 3 runs (7 atoms, 60 k-points): from 16 s (bands at 22 k-points) to 27 s (bands at 70 k-points) on 4 vCPUs (Intel Xeon), summing to 70 s.", "r²SCAN+rVV10+SOC single point with band energies, 2 runs (7 atoms, 45 k-points): 10 s (with a search for the band edges over many further k-points) and 12 s (bands at 14 k-points) on 16 vCPUs (Intel Xeon).", "Together these used 20 vCPU-minutes."]}}